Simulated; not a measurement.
{"formula": "Y2OSeF2", "space_group": "P6_3/m", "property": "electric field gradients and quadrupole couplings", "method": {"name": "r²SCAN", "program": "dft", "known_error": "In our tests on 74 crystals, 83 quadrupole couplings of various elements lay typically 10% from the measured ones, and within 25% four times in five, though small ones can be far off."}, "notes": ["The gradients are for atoms at rest. Vzz is the tensor's principal value of largest size. A coupling is the size of eQVzz/h, for the isotope's tabulated quadrupole moment Q (Stone, IAEA, INDC(NDS)-0833, 2021). A site's number counts its element's sites in the structure's order.", "The remaining notes are on the crystal's structure and ground state.", "The gap in r²SCAN is typically 20 to 30% too narrow, by our tests."], "values": {"sites": {"Y1": {"Vzz_1e21_V_per_m2": -4.31, "asymmetry": 0.58}, "Y2": {"Vzz_1e21_V_per_m2": 7.01, "asymmetry": 0.62}, "O": {"Vzz_1e21_V_per_m2": 1.36, "asymmetry": 0.12, "Vzz_axis": "at right angles to c", "isotope": "17O", "quadrupole_coupling_size_MHz": 0.842, "highest_NQR_line_MHz": 0.252}, "Se": {"Vzz_1e21_V_per_m2": -5.02, "asymmetry": 0.57}, "F1": {"Vzz_1e21_V_per_m2": 2.06, "asymmetry": 0.26}, "F2": {"Vzz_1e21_V_per_m2": -3.54, "asymmetry": 0.38}}}, "structure": {"cell": {"a": 13.343, "c": 3.725}, "sites": [["Y", "6h", 0.055, 0.289, 0.25], ["Y", "6h", 0.1166, 0.6026, 0.25], ["O", "6h", 0.4268, 0.0145, 0.25], ["Se", "6h", 0.4874, 0.2811, 0.25], ["F", "6h", 0.0664, 0.752, 0.25], ["F", "6h", 0.2078, 0.1064, 0.25]], "relaxed_in": "r²SCAN", "starting_structure": "a guess, made by putting other elements into another crystal's structure, and relaxing or resizing it with learned potentials"}, "ground_state": {"method": "r²SCAN", "program": "dft", "energy_above_hull_meV_per_atom": 0, "magnetic_order": "none"}, "notes_on_the_results": {"notes": ["Among the atoms of O, Vzz lies along 3 different directions.", "By Löwdin's projections, O's p orbital along the axis of Vzz holds 1.65 electrons, and the two across it 1.68 each on average. These counts move charge from anions to cations, so they compare only between sites with like neighbours, and to about 0.03 electron. In our tests an imbalance of under 0.2 electron followed the gradient poorly."]}, "run_times": {"this_property": ["r²SCAN single point with electric field gradients (36 atoms, 90 k-points): 15 s on 16 vCPUs (AMD EPYC).", "r²SCAN single point (36 atoms, 90 k-points): 26 s on 16 vCPUs (AMD EPYC).", "Together these used 11 vCPU-minutes."]}}